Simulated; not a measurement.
{"formula": "EuTiO3", "space_group": "I4/mcm", "property": "magnetic moments under pressure", "method": {"name": "r²SCAN, from cells of slightly less and more volume with the shape and atoms relaxed, at 0 K", "program": "dft", "known_error": "In our tests of r²SCAN on three strongly magnetic metals, the net moment's fall with pressure was within 12% of the measured one in two of them, but three times too small in YFe₂, and in 29 crystals whose d ln m/d ln V was 1 or more, another meta-GGA found no magnetic order in half, and typically differed by a factor of two in the rest."}, "notes": ["The remaining notes are on the crystal's structure and ground state.", "r²SCAN can make the volume of a compound of divalent Eu 5% too small.", "r²SCAN can choose the wrong magnetic order in a metal."], "caution": "Some of these results are doubtful; see the notes after them.", "values": {"log_moment_slope_with_log_volume": 0.03, "hydrostatic_bulk_modulus_GPa": 192}, "measured": ["Measured: bulk modulus 190.3 GPa (powder, 295 K, synchrotron diffraction in a diamond anvil cell)."], "structure": {"cell": {"a": 5.473, "c": 7.869}, "sites": [["Eu", "4b", 0, 0.5, 0.25], ["Ti", "4c", 0, 0, 0], ["O", "4a", 0, 0, 0.25], ["O", "8h", 0.2073, 0.7073, 0]], "relaxed_in": "r²SCAN", "starting_structure": "a calculated one from the Materials Project"}, "ground_state": {"method": "r²SCAN", "program": "dft", "energy_above_hull_meV_per_atom": 0, "magnetic_order": "antiferromagnetic"}, "notes_on_the_results": {"notes": ["With 2% less and more volume (steps of 0.02 in ln V), and the shape and atoms relaxed, in the same magnetic order, the pressure changes by +4.01 and −3.69 GPa, which is a bulk modulus of 192 GPa. Each 1% of volume changes a by 0.36% and c by 0.27%.", "The integral of the spin density's size, which is 1.37 μB per atom, changes by −0.06% when squeezed and by +0.06% when stretched, so d ln m/d ln V is 0.03.", "Its elastic constants didn't settle whether the structure is mechanically stable, and these results are for it with its symmetry kept.", "The remaining notes are on the crystal's structure and ground state.", "r²SCAN puts europium's filled 4f states too high, which often closes a gap. In that functional the crystal's electrons nearly fill whole bands, so the real one may well be a semiconductor."]}, "run_times": {"this_property": ["r²SCAN relaxation in a fixed cell, 5 runs (10 atoms, 9×9×9 k-mesh, spin-polarised): from 15 s (1 step) to 28 s (3 steps) on 16 vCPUs (AMD EPYC), summing to 1.9 min."]}}